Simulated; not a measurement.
{"step": "NH3* + Cl* → NH2* + HCl*", "face": "Rh(100)", "about": "Part of a network of reactions for the thermal atomic layer deposition of Rh on itself. The slab was cut from the crystal at rev-vdW-DF2's lattice (a = 3.811 Å), and is 7.6 Å thick, with its lowest 60% of atoms held. In rev-vdW-DF2 its surface energy is 14% above that of the lowest face that was tried, (111). In rev-vdW-DF2's tests of this slab with Cl, CO and an adatom, a finer k-mesh than the energies' moved an energy of adsorption by up to 0.01 eV (0.6%), a wider cell (where the site was the same) by 0.007 eV (0.4%), and more held layers by 0.02 eV (1.1%), where the percentages are of those energies' mean size.", "method": "Plane-wave PAW DFT in our DFT code. rev-vdW-DF2 made the structures and vibrations, from starts that learned potentials proposed, and r²SCAN+rVV10, optB88-vdW and RPBE are single points on those structures. optB88-vdW is close kin to rev-vdW-DF2, so their agreement shows little, and RPBE has no dispersion, so it binds large fragments too weakly. A star marks what is adsorbed. Each fragment is alone in its cell on a clean face, where a film that grows is crowded and rough. Energies are electronic, with no zero-point energy unless they say so. The slab is Rh80, with its lowest 48 atoms held, in a cell of 1.16 nm² by 22.5 Å, with a dipole correction. Its k-mesh is 2×2 shifted for structures and 3×3 for energies, which are extrapolated from a Gaussian smearing of 0.2 eV. Each energy had a search for lower electronic states. rev-vdW-DF2's also tested for a magnet, and the other methods have spin only where it found one. Reactants and products are each at their lowest found, and apart, from runs that aren't among those timed here.", "search": "The learned potential PET-MAD began 36 scans and 80 guesses with the bonds half made, and refined the lowest. Another learned potential climbed from 32 copies of the lowest tops.", "known_errors": ["Against 9 binding energies of H, O and small molecules on Ru, Rh and Ir, derived from measurements, the mean absolute error was 0.33 eV (29% of the mean size) in rev-vdW-DF2, 0.49 (43%) in r²SCAN+rVV10, 0.33 (29%) in optB88-vdW and 0.29 (25%) in RPBE. In rev-vdW-DF2, all of them were too strong. RPBE's error is mostly that of NH₃ and two alkanes, which it binds too weakly or not at all. In rev-vdW-DF2, 7 differences between them of over 0.2 eV (0.61 on average) were 25% off, and 100% had the right sign. So rev-vdW-DF2 missed our pass mark (0.2 eV and 25%, with differences under 50% off and 85% right in sign). Trends between faces are barely tested. No measured case had a halogen, a precursor or a large ligand, or was on Mo or a compound.", "A random 162 steps were searched again on PET-MAD alone, about three times as hard and from another seed. In rev-vdW-DF2 its top was over 0.1 eV lower (about 14% of a typical barrier) in 24, and that much higher in 11. Only 10 of the lower ones were converged saddles that lead to the products, and those were at most 0.5 eV lower.", "As a test of the program alone, VASP made r²SCAN+rVV10 single points on the same structures for 1099 steps of smaller fragments without spin. Its barriers differed from our DFT code's by a mean 0.004 eV (0.6% of their mean size), and by at most 0.03."], "outcome": "Its barrier is unknown, which doesn't show that the step is slow. DFT converged no saddle on the lowest proposed path, and gave no sound estimate of its top.", "notes": ["HCl* has no energy, as it relaxed to Cl* + H*."], "run_times": ["a search for a fragment's poses with the learned potential PET-MAD (84 atoms): 119 s on 16 vCPUs (AMD EPYC).", "a search for a step's saddles with the learned potential PET-MAD (85 atoms): 1,956 s on 16 vCPUs (Intel Xeon).", "rev-vdW-DF2 search for a saddle and its ends in our DFT code, with the learned potential PET-MAD choosing the steps, 2 runs (85 atoms): 1,114 to 1,519 s each on 16 vCPUs (Intel Xeon).", "rev-vdW-DF2 relaxation of a slab in our DFT code (80 atoms): 67 s on 16 vCPUs (Intel Xeon).", "rev-vdW-DF2 single point on a slab in our DFT code, with a search for lower electronic states, 2 runs (80 atoms): 36 to 509 s each on 16 vCPUs (AMD EPYC).", "r²SCAN+rVV10 single point on a slab in our DFT code, with a search for lower electronic states (80 atoms): 157 s on 16 vCPUs (AMD EPYC).", "optB88-vdW single point on a slab in our DFT code, with a search for lower electronic states (80 atoms): 129 s on 16 vCPUs (Intel Xeon).", "RPBE single point on a slab in our DFT code, with a search for lower electronic states (80 atoms): 153 s on 16 vCPUs (Intel Xeon).", "searches for saddles and their ends with a learned potential, and not DFT (85 atoms): 16 s on one shared H100.", "rev-vdW-DF2 relaxation of a held top in our DFT code, with the learned potential PET-MAD choosing the steps (85 atoms): 462 s on 16 vCPUs (Intel Xeon)."]}